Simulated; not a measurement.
{"title": "Ligand's decomposition on a metal, on bare Pt(111): first Cp is adsorbed alone; and in this step it breaks at its C–H bond", "sort": "ligand's decomposition on a metal", "process": "Steps of this sort occur in chemical vapour and atomic layer deposition. These molecules and this surface are one of many combinations that were calculated for comparison, and need not be a working process.", "equation": "C₅H₅* → C₅H₄* + H*", "notation": "A star marks what is bound to the surface.", "surface": "bare Pt(111), carrying the product of CpH → C₅H₅* + H", "molecules": ["CpH, cyclopentadiene"], "series": [{"series": "on several surfaces: first Cp is adsorbed alone; and in this step it breaks at its C–H bond", "what_changes": "the surface", "here": "bare Pt(111)"}, {"series": "on bare Pt(111): first L is adsorbed alone; and in this step it breaks at its C–H bond", "what_changes": "the ligand L", "here": "Cp"}], "method": {"slab": "The slab was cut from the bulk crystal, with 4 atomic layers. The lowest 2 are held at the bulk's places. The cell has r²SCAN+rVV10's own lattice constants. For this record DFT relaxed all but the 32 held atoms of the slab's 74 (Pt₆₄C₅H₅), in a periodic cell of 11.10 by 11.10 Å at 120° (1.07 nm²) that is 22.5 Å high.", "dft": "Plane-wave PAW DFT in our DFT code, with a cutoff of 570 eV (around which the plane waves fade out), a 3×3 mesh of k-points centred on Γ, Gaussian smearing of 0.2 eV and a dipole correction. Structures were converged on r²SCAN+rVV10's own forces, to 0.03 eV/Å unless a doubt says otherwise, by our optimiser, in which a learned potential only chooses the next point. Each energy is then a single point with a search for lower electronic states, magnetic ones included. The values in rev-vdW-DF2 and RPBE are such single points on r²SCAN+rVV10's structures, and not those methods' own minima or saddles. RPBE has no dispersion term, so can put a state that dispersion binds, as it does a large adsorbed molecule, far too high.", "search": "Paths were searched with the potential PET-MAD (PET-MAD-S 1.6, learned from r²SCAN without spin), with D3(BJ) added. From 6 choices of reacting atoms it relaxed 198 poses with the bonds half made, tried to climb from 10 of them to saddles, and drove the bonds from 20 other starts, and found 20 paths, repeats included. The choices were of these sorts: with the ligand's H brought to a Pt atom bonded to one C and nine Pt; with the ligand's H brought to a Pt atom bonded to nine Pt. A second learned potential made 129 further searches for saddles. 7 of the lowest paths were then tried in DFT. The record gives one that runs downhill from the gas if there is one, and otherwise the lowest, preferring those without side reactions. Each saddle has a negative curvature in DFT, and was followed down on both sides. A lower path, or another reaction altogether, may exist.", "zero_point_terms": "They are harmonic, from the vibrations of 14 atoms at and around the reacting bonds, with all the others held. Each is for r²SCAN+rVV10's own states, and needn't suit a method whose value is between others.", "warnings": "The optimiser's points go through the program's interface for dynamics, which can warn of a trajectory's energy whenever the search jumps to an unrelated structure. A real change of electronic state at a given structure shows against its single point, and is then listed as a doubt."}, "known_errors": ["This sort of step passed our check against measurements. Against 3 measured barriers to breaking a C–H bond of an alkyl or of formate, on Cu and Al, with zero-point terms added, r²SCAN+rVV10 was off by 0.17 eV on average (16% of their mean size), and too low in each. On the same structures the error was 0.20 eV (19%) in rev-vdW-DF2, 0.23 eV (22%) in RPBE. Of 2 differences over 0.3 eV between those cases, r²SCAN+rVV10 had the right sign in 2, and was off by 0.21 eV (30%) on average. One reference rests on a desorption peak with an assumed prefactor, and no other bond or metal was checked.", "In 97 random steps of this kind, searched with one potential, a second search with twice the tries found a path more than 0.1 eV lower, or one with no barrier, in 16, where barriers averaged 0.9 eV. Three slower ones hadn't ended, and neither search can find a mechanism that wasn't among its routes.", "On our structures, mostly of non-metals, VASP's single points repeated 133 of r²SCAN+rVV10's barriers to 0.008 eV on average (1% of their mean size), and 159 reaction energies to 0.012 eV (1%). A finer k-mesh moved such values by under 0.01 eV on average (under 1%), and by 0.17 eV at most.", "Energies are electronic ones, extrapolated to no smearing, with no zero-point, thermal or entropy terms and no spin–orbit coupling. They hold for this slab and coverage, and the slab's size wasn't varied for this case."], "doubts": ["Some of these results are doubtful; see the notes after them."], "reacting_bonds": {"site_and_mechanism": "with the ligand's H brought to a Pt atom bonded to one C and nine Pt", "bonds_to_break": ["C66–H71"], "pairs_that_the_search_drew_together": ["H71–Pt59"], "bonds_free_to_break_or_stay": ["C65–Pt64", "C66–Pt59", "C67–Pt60", "C68–Pt61", "C69–Pt64"]}, "outcome": "One saddle was found on the path.", "values": [{"quantity": "barrier", "definition": "The energy of the saddle less that of the surface before the step. The path itself starts 0.05 eV above the latter, and no barrier between those two was calculated.", "eV": {"r²SCAN+rVV10": 1.41, "rev-vdW-DF2": 1.41, "RPBE": 1.33}, "agreement": "The slab's 2 methods with dispersion span 0.00 eV, or 0% of r²SCAN+rVV10's value.", "zero_point_term_to_add_eV": {"r²SCAN+rVV10": -0.16}}, {"quantity": "reverse barrier", "definition": "The energy of the saddle less that of the path's end.", "eV": {"r²SCAN+rVV10": 0.46, "rev-vdW-DF2": 0.43, "RPBE": 0.47}, "agreement": "The slab's 2 methods with dispersion span 0.03 eV, or 7% of r²SCAN+rVV10's value.", "zero_point_term_to_add_eV": {"r²SCAN+rVV10": 0.03}}, {"quantity": "reaction energy", "definition": "The energy of the path's end less that of the surface before the step. It's negative where the step releases energy. The product is the minimum in which this path ends, and may not be the lowest.", "eV": {"r²SCAN+rVV10": 0.96, "rev-vdW-DF2": 0.98, "RPBE": 0.86}, "agreement": "The slab's 2 methods with dispersion agree on the sign, and span 0.02 eV, or 2% of r²SCAN+rVV10's value. RPBE, without dispersion, has the same sign as r²SCAN+rVV10.", "zero_point_term_to_add_eV": {"r²SCAN+rVV10": -0.19}}, {"quantity": "reaction energy to the lowest product found", "definition": "The same equation's energy, to the lowest product of a separate search over sites and conformers, which a learned potential proposed and DFT relaxed. No path to that product was calculated. This case's series take this value. Its route or site, before it relaxed: with the ligand's H brought to a Pt atom bonded to nine Pt. In it C65 is bonded to H70, C66 and C69; C66 is bonded to H71, C65 and C67; C67 is bonded to H72, C66, C68 and Pt59; C68 is bonded to C67, C69, Pt60, Pt59 and Pt64; C69 is bonded to H74, C65, C68 and Pt64; H73 is bonded to Pt57.", "eV": {"r²SCAN+rVV10": 0.77, "rev-vdW-DF2": 0.81, "RPBE": 0.68}, "agreement": "The slab's 2 methods with dispersion agree on the sign, and span 0.04 eV, or 5% of r²SCAN+rVV10's value. RPBE, without dispersion, has the same sign as r²SCAN+rVV10."}], "rate_constants": {"about": "log₁₀ of rates in s⁻¹ over one saddle at one site, by harmonic transition-state theory. Each takes its method's energies, and r²SCAN+rVV10's quantum vibrations of the atoms that the zero-point terms cover, with those under 50 cm⁻¹ raised to that. The spread is that of the methods with dispersion. It isn't the whole error, since tunnelling, other paths, anharmonic motion and the other atoms' entropy are left out. None is given where a barrier is too low for the theory, or from a molecule that the method binds by under 3kT. They haven't been checked against measurements, and aren't rates of growth or etching.", "tables": [{"of": "From the surface before the step over the saddle.", "rates": [{"celsius": 100, "log10_per_second": {"r²SCAN+rVV10": -3.4, "rev-vdW-DF2": -3.3, "RPBE": -2.3}, "spread_in_decades": 0.1}, {"celsius": 200, "log10_per_second": {"r²SCAN+rVV10": 0.3, "rev-vdW-DF2": 0.4, "RPBE": 1.2}, "spread_in_decades": 0.1}, {"celsius": 300, "log10_per_second": {"r²SCAN+rVV10": 2.8, "rev-vdW-DF2": 2.8, "RPBE": 3.5}, "spread_in_decades": 0.0}, {"celsius": 400, "log10_per_second": {"r²SCAN+rVV10": 4.5, "rev-vdW-DF2": 4.6, "RPBE": 5.1}, "spread_in_decades": 0.1}]}, {"of": "Backwards from the path's end over the saddle.", "rates": [{"celsius": 100, "log10_per_second": {"r²SCAN+rVV10": 6.1, "rev-vdW-DF2": 6.4, "RPBE": 5.8}, "spread_in_decades": 0.3}, {"celsius": 200, "log10_per_second": {"r²SCAN+rVV10": 7.5, "rev-vdW-DF2": 7.8, "RPBE": 7.3}, "spread_in_decades": 0.3}, {"celsius": 300, "log10_per_second": {"r²SCAN+rVV10": 8.4, "rev-vdW-DF2": 8.6, "RPBE": 8.3}, "spread_in_decades": 0.2}, {"celsius": 400, "log10_per_second": {"r²SCAN+rVV10": 9.1, "rev-vdW-DF2": 9.3, "RPBE": 8.9}, "spread_in_decades": 0.2}]}]}, "states": {"about": "All of these are r²SCAN+rVV10's, unless a key names another method. An atom's number is its place in the cell, and a bonded neighbour is any atom within about 1.3 times the sum of the covalent radii, which at a saddle can be a mere contact. Energies count from the surface before the step, with any arriving gas far away. An imaginary wavenumber is from DFT's curvature along a direction that the optimiser's model gave, so its size is a lower limit. Stiff vibrations are the harmonic ones above 1300 cm⁻¹, of the atoms around the reacting bonds alone. A d band's centre is taken from 10 eV below the Fermi level to 5 eV above. The dipole is the whole cell's, and is positive where its positive end is on top.", "in_order": [{"state": "the surface before the step", "is": "a minimum", "energy_eV": 0.0, "lengths_Å": {"C66–H71": 1.09, "H71–Pt59": 2.57, "C65–Pt64": 2.19, "C66–Pt59": 2.16, "C67–Pt60": 2.06, "C68–Pt61": 2.15, "C69–Pt64": 2.2}, "stiff_vibrations_per_cm": [1355, 1382, 3086, 3089, 3115, 3168, 3179], "bonded_neighbours_Å": {"Pt59": "C66 2.16, 9 Pt at 2.75 to 2.92", "Pt60": "C67 2.06, 9 Pt at 2.70 to 3.09", "Pt61": "C68 2.15, 9 Pt at 2.74 to 2.93", "Pt64": "C65 2.19, C69 2.20, 9 Pt at 2.68 to 3.09", "C65": "H70 1.08, C69 1.42, C66 1.47, Pt64 2.19", "C66": "H71 1.09, C65 1.47, C67 1.51, Pt59 2.16", "C67": "H72 1.09, C66 1.51, C68 1.51, Pt60 2.06", "C68": "H73 1.09, C69 1.47, C67 1.51, Pt61 2.15", "C69": "H74 1.08, C65 1.42, C68 1.47, Pt64 2.20", "H71": "C66 1.09"}, "bader_charges_e": {"Pt59": 0.03, "Pt60": 0.08, "Pt61": 0.03, "Pt64": 0.07, "C65": -0.06, "C66": -0.05, "C67": -0.05, "C68": -0.04, "C69": -0.06, "H71": 0.07}, "work_function_eV": 4.66, "d_band_centres_from_the_fermi_level_eV": {"Pt59": -2.59, "Pt60": -2.97, "Pt61": -2.6, "Pt64": -3.03}, "dipole_e_Å": 0.68}, {"state": "the path's start", "is": "a minimum", "energy_eV": 0.05, "lengths_Å": {"C66–H71": 1.09, "H71–Pt59": 2.6, "C65–Pt64": 2.19, "C66–Pt59": 2.09, "C67–Pt60": 2.19, "C68–Pt61": 3.1, "C69–Pt64": 2.18}, "other_bonds_since_the_reactants": "Pt60–C68 formed"}, {"state": "the saddle", "is": "a saddle", "energy_eV": 1.41, "lengths_Å": {"C66–H71": 1.64, "H71–Pt59": 1.6, "C65–Pt64": 2.13, "C66–Pt59": 2.04, "C67–Pt60": 2.12, "C68–Pt61": 3.34, "C69–Pt64": 3.0}, "imaginary_wavenumber_per_cm": 814, "stiff_vibrations_per_cm": [1362, 1511, 2046, 3133, 3142, 3200, 3219], "bonded_neighbours_Å": {"Pt59": "H71 1.60, C66 2.04, 9 Pt at 2.75 to 3.00", "Pt60": "C67 2.12, C66 2.49, 9 Pt at 2.70 to 3.00", "Pt61": "9 Pt at 2.73 to 2.81", "Pt64": "C65 2.13, C66 2.46, 9 Pt at 2.70 to 2.98", "C65": "H70 1.09, C66 1.46, C69 1.46, Pt64 2.13", "C66": "C65 1.46, C67 1.46, Pt59 2.04, Pt64 2.46, Pt60 2.49", "C67": "H72 1.09, C66 1.46, C68 1.46, Pt60 2.12", "C68": "H73 1.08, C69 1.36, C67 1.46", "C69": "H74 1.08, C68 1.36, C65 1.46", "H71": "Pt59 1.60"}, "bader_charges_e": {"Pt59": 0.05, "Pt60": 0.07, "Pt61": -0.05, "Pt64": 0.07, "C65": -0.06, "C66": -0.15, "C67": -0.06, "C68": -0.02, "C69": -0.02, "H71": 0.09}, "work_function_eV": 4.86, "dipole_e_Å": 0.56}, {"state": "the path's end", "is": "a minimum", "energy_eV": 0.96, "lengths_Å": {"C66–H71": 3.18, "H71–Pt59": 1.95, "C65–Pt64": 2.14, "C66–Pt59": 1.98, "C67–Pt60": 2.12, "C68–Pt61": 3.38, "C69–Pt64": 3.01}, "stiff_vibrations_per_cm": [1360, 1509, 3126, 3137, 3198, 3217], "bonded_neighbours_Å": {"Pt59": "H71 1.95, C66 1.98, 9 Pt at 2.79 to 2.94", "Pt60": "C67 2.12, C66 2.50, 9 Pt at 2.71 to 2.94", "Pt61": "9 Pt at 2.74 to 2.81", "Pt64": "C65 2.14, C66 2.44, 9 Pt at 2.71 to 2.94", "C65": "H70 1.09, C66 1.46, C69 1.46, Pt64 2.14", "C66": "C65 1.46, C67 1.47, Pt59 1.98, Pt64 2.44, Pt60 2.50", "C67": "H72 1.09, C68 1.46, C66 1.47, Pt60 2.12", "C68": "H73 1.08, C69 1.36, C67 1.46", "C69": "H74 1.08, C68 1.36, C65 1.46", "H71": "Pt54 1.81, Pt58 1.82, Pt59 1.95"}, "bader_charges_e": {"Pt59": 0.13, "Pt60": 0.08, "Pt61": -0.05, "Pt64": 0.08, "C65": -0.07, "C66": -0.13, "C67": -0.07, "C68": -0.03, "C69": -0.02, "H71": -0.02}, "work_function_eV": 4.96, "dipole_e_Å": 0.5, "other_bonds_since_the_reactants": "Pt54–H71 and Pt58–H71 formed"}]}, "structures": {"about": "Positions in Å of the reacting groups and the atoms that hold them, with the vacuum along +z. The slab is periodic in its plane, so two bonded atoms may be printed a cell apart. The minima and saddles are r²SCAN+rVV10's.", "the path's start": "Pt54 6.94 -0.81 12.79; Pt58 9.72 -0.81 12.79; Pt59 8.33 1.54 12.89; Pt60 6.89 4.03 12.96; Pt61 8.33 6.50 12.74; Pt64 9.76 4.03 12.96; C65 9.51 3.13 14.95; C66 8.33 2.23 14.86; C67 7.15 3.13 14.94; C68 7.59 4.49 14.98; C69 9.07 4.49 14.98; H70 10.47 2.79 15.30; H71 8.33 1.33 15.48; H72 6.19 2.79 15.30; H73 7.01 5.32 15.37; H74 9.64 5.31 15.37", "the saddle": "Pt54 6.91 -0.89 12.81; Pt58 9.76 -0.90 12.81; Pt59 8.34 1.45 13.01; Pt60 6.85 4.04 12.84; Pt61 8.33 6.42 12.79; Pt64 9.82 4.03 12.84; C65 9.53 3.61 14.91; C66 8.36 2.89 14.45; C67 7.17 3.63 14.89; C68 7.67 4.79 15.63; C69 9.03 4.78 15.64; H70 10.45 3.11 15.20; H71 8.34 1.26 14.60; H72 6.27 3.11 15.20; H73 7.03 5.54 16.07; H74 9.68 5.52 16.09", "the path's end": "Pt54 6.91 -0.84 12.87; Pt58 9.76 -0.84 12.87; Pt59 8.35 1.55 13.00; Pt60 6.86 4.06 12.85; Pt61 8.33 6.45 12.79; Pt64 9.81 4.05 12.85; C65 9.54 3.62 14.93; C66 8.37 2.89 14.45; C67 7.19 3.64 14.90; C68 7.69 4.79 15.66; C69 9.05 4.78 15.68; H70 10.47 3.11 15.20; H71 8.33 -0.22 13.80; H72 6.29 3.12 15.20; H73 7.05 5.53 16.12; H74 9.69 5.50 16.16"}, "notes_on_the_results": {"doubts": ["The program warned of the electronic state or energy of the lowest product (unconfirmed nonmagnetic state).", "The program warned of the electronic state or energy of the surface before the step (unconfirmed nonmagnetic state).", "The program warned of the electronic state or energy of the path's start (unconfirmed nonmagnetic state).", "The program warned of the electronic state or energy of the saddle (unconfirmed nonmagnetic state).", "The program warned of the electronic state or energy of the path's end (unconfirmed nonmagnetic state)."]}, "run_times": ["search for the lowest product with the learned potential PET-MAD and D3(BJ), 2 runs (74 to 75 atoms): 362 to 403 s each on 16 vCPUs (AMD EPYC).", "first guesses at the step's saddles with the learned potential PET-MAD and D3(BJ), 2 runs (74 to 75 atoms): 242 to 486 s each on 16 vCPUs (AMD EPYC, Intel Xeon).", "relaxations with a learned potential, and not DFT, 2 runs (74 atoms): 22 to 38 s each on one shared H100.", "checks of the proposed structures with the learned potential PET-MAD and D3(BJ), 3 runs (74 to 75 atoms): 31 to 68 s each on 8 vCPUs (AMD EPYC).", "r²SCAN+rVV10 relaxation in our DFT code, with the learned potential PET-MAD choosing the steps, 10 runs (64 to 74 atoms): 132 to 536 s each on 16 vCPUs (AMD EPYC, Intel Xeon).", "r²SCAN+rVV10 single point in our DFT code, with a search for lower electronic states, 13 runs (64 to 74 atoms): 1,340 to 3,460 s each on 16 vCPUs (AMD EPYC, AMD EPYC 9755, Intel Xeon, Intel Xeon 6975P-C, Intel Xeon Platinum 8488C).", "r²SCAN+rVV10 relaxation of a molecule in our DFT code, with the learned potential PET-MAD choosing the steps (11 atoms): 20 s on 8 vCPUs (AMD EPYC).", "r²SCAN+rVV10 single point of a molecule in our DFT code, with a search for lower electronic states (11 atoms): 34 s on 8 vCPUs (AMD EPYC).", "search for the step's paths with the learned potential PET-MAD and D3(BJ) (74 atoms): 1,207 s on 16 vCPUs (AMD EPYC).", "searches for saddles and their ends with a learned potential, and not DFT, 3 runs (74 atoms): 2 to 64 s each on one shared H100.", "turning groups about their bonds, with no energies: 3 s on 4 vCPUs (AMD EPYC).", "r²SCAN+rVV10 search for saddles and their ends in our DFT code, with the learned potential PET-MAD choosing the steps (74 atoms): 4,419 s on 16 vCPUs (Intel Xeon).", "rev-vdW-DF2 single point in our DFT code, with a search for lower electronic states, 2 runs (74 atoms): 335 to 775 s each on 16 vCPUs (AMD EPYC, Intel Xeon).", "RPBE single point in our DFT code, with a search for lower electronic states, 2 runs (74 atoms): 431 to 495 s each on 16 vCPUs (AMD EPYC, Intel Xeon).", "rev-vdW-DF2 single points on 2 structures in our DFT code, with a search for lower electronic states (74 atoms): 709 s on 16 vCPUs (AMD EPYC).", "RPBE single points on 2 structures in our DFT code, with a search for lower electronic states (74 atoms): 1,099 s on 16 vCPUs (Intel Xeon).", "r²SCAN+rVV10 force constants by finite differences in our DFT code, 3 runs (74 atoms): 3,287 to 5,988 s each on 16 vCPUs (AMD EPYC, Intel Xeon)."]}